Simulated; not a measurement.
{"formula": "TiAl3", "space_group": "Pm-3m", "property": "phonon spectrum", "method": {"name": "harmonic phonons by finite displacements in r²SCAN", "program": "Our DFT code for the forces and phonopy 4.13 for the interpolation, with our own scripts for the force constants and sums", "known_error": "In our tests on crystals that r²SCAN makes metals without moments, the entropy at 298 K was typically 2% from the measured one and at worst 13% too low (13 crystals), the highest optical frequency at Γ, without any longitudinal shift, typically 4% and at worst 14% (14), and the zone's boundary wasn't tested."}, "notes": ["The force constants are from frozen waves at 6 distinct wavevectors, on a superlattice that is at least 13 Å across.", "The electrons are smeared by 0.15 eV, which weakens any anomaly that comes from the Fermi surface.", "The sums over the modes are given whether or not the crystal survives to each temperature, and leave out anharmonicity, thermal expansion and the electrons' part.", "The k-points can move a metal's low modes far: in our tests a denser mesh raised one by half in one metal, and made a large imaginary one real in another.", "An instability that the Fermi surface causes between the calculated wavevectors could be missed, as could a weak one to a uniform strain.", "The Debye temperature is that of a Debye spectrum with the same mean frequency, and can lie far from the usual one, which rests on the sound waves.", "The dispersion's lines are in the reciprocal axes of the conventional cell, and run from Γ up to the wave that doubles the primitive cell. A point with * is interpolated, which is least sure for the lowest branches, and can make a real mode imaginary."], "caution": "The crystal's structure or ground state is in some doubt; see the notes after the results.", "structure": {"cell": {"a": 3.956}, "sites": [["Ti", "1a", 0, 0, 0], ["Al", "3c", 0, 0.5, 0.5]], "relaxed_in": "r²SCAN", "starting_structure": "a calculated one from the Materials Cloud three-dimensional crystals database, as copied in the data set Massive Atomic Diversity"}, "values": {"has_imaginary_modes": false, "highest_frequency_cm-1": 367, "optical_frequencies_at_gamma_cm-1": [272, 272, 272, 290, 290, 290, 360, 360, 360], "frequencies_at_zone_boundary_cm-1": {"M": [184, 184, 200, 227, 227, 271, 276, 276, 294, 326, 326, 360], "X": [188, 188, 198, 206, 206, 268, 294, 305, 312, 312, 323, 323], "R": [191, 191, 214, 214, 214, 241, 241, 241, 343, 367, 367, 367]}, "dispersion_cm-1": {"(ζ, 0, 0)": {"ζ = 0": [0, 0, 0, 272, 272, 272, 290, 290, 290, 360, 360, 360], "ζ = 1/8*": [53, 53, 81, 265, 268, 268, 289, 289, 292, 356, 356, 357], "ζ = 1/4*": [106, 106, 151, 248, 254, 254, 292, 292, 297, 345, 345, 346], "ζ = 3/8*": [154, 154, 193, 231, 231, 245, 301, 301, 303, 321, 333, 333], "ζ = 1/2": [188, 188, 198, 206, 206, 268, 294, 305, 312, 312, 323, 323]}, "(ζ, ζ, 0)": {"ζ = 0": [0, 0, 0, 272, 272, 272, 290, 290, 290, 360, 360, 360], "ζ = 1/8*": [63, 74, 120, 261, 261, 265, 287, 287, 295, 351, 354, 354], "ζ = 1/4": [117, 144, 214, 238, 239, 254, 275, 282, 310, 330, 339, 343], "ζ = 3/8*": [160, 198, 204, 214, 248, 252, 278, 285, 304, 319, 329, 349], "ζ = 1/2": [184, 184, 200, 227, 227, 271, 276, 276, 294, 326, 326, 360]}, "(ζ, ζ, ζ)": {"ζ = 0": [0, 0, 0, 272, 272, 272, 290, 290, 290, 360, 360, 360], "ζ = 1/8*": [83, 83, 147, 258, 258, 258, 283, 293, 293, 350, 350, 351], "ζ = 1/4*": [155, 155, 213, 235, 235, 267, 272, 285, 285, 340, 340, 343], "ζ = 3/8*": [198, 198, 207, 215, 215, 249, 251, 251, 329, 354, 357, 357], "ζ = 1/2": [191, 191, 214, 214, 214, 241, 241, 241, 343, 367, 367, 367]}}, "density_of_states": {"bin_width_cm-1": 20, "percent_of_modes": [0, 0, 0, 0, 1, 1, 2, 3, 4, 8, 10, 9, 10, 9, 11, 6, 13, 11, 1]}, "mean_frequency_cm-1": 260, "mean_frequency_by_element_cm-1": {"Ti": 222, "Al": 273}, "debye_temperature_of_the_mean_frequency_K": 499, "widest_gap_cm-1": 0, "zero_point_energy_meV_per_atom": 48.4, "vibrational_free_energy_meV_per_atom": {"50 K": 48, "100 K": 47, "200 K": 38, "298 K": 20, "600 K": -77, "1000 K": -262}, "vibrational_entropy_J_per_K_mol_atoms": {"50 K": 0.5, "100 K": 3.9, "200 K": 13.8, "298 K": 21.9, "600 K": 38.1, "1000 K": 50.6}, "isochoric_heat_capacity_J_per_K_mol_atoms": {"50 K": 1.7, "100 K": 9.2, "200 K": 18.7, "298 K": 21.8, "600 K": 24.1, "1000 K": 24.6}, "isochoric_specific_heat_at_298_K_J_per_g_K": 0.677, "mean_on_site_force_constant_N_per_m": {"Ti": 149, "Al": 124}, "rms_displacement_along_one_axis_at_298_K_Å": {"Ti": 0.067, "Al": 0.073}, "rms_displacement_along_one_axis_at_0_K_Å": {"Ti": 0.042, "Al": 0.05}}, "measured": ["Measured on TiAl3 (I4/mmm): Debye temperature 681 K (single crystal, 295 K, from elastic constants, ultrasonic velocities).", "Measured on TiAl3 (I4/mmm): heat capacity 98.38 J/(mol K) (298 K).", "Measured on TiAl3 (I4/mmm): standard entropy 92.4 J/(mol K) (powder, 298.15 K, adiabatic calorimetry).", "Measured on TiAl3 (I4/mmm): standard entropy 94.56 J/(mol K) (298 K).", "Measured on Al3Ti (γ, I4/mmm): standard entropy 94.6 J/(mol K) (298 K)."], "ground_state": {"method": "r²SCAN", "program": "our DFT code", "energy_above_hull_meV_per_atom": 33, "magnetic_order": "none"}, "repeats": [{"of": "harmonic phonons", "report": ["VASP repeated the harmonic phonons with r²SCAN, on our DFT code's structure, at all its wavevectors.", "Stability of the harmonic phonons in r²SCAN: no mode is imaginary at the wavevectors that were calculated, and the interpolation finds none between them, though it can miss a weak instability to a uniform strain.", "At Γ the optical modes are at 271 (×3), 290 (×3) and 359 (×3) cm⁻¹. The whole spectrum's top is 366 cm⁻¹.", "On the zone's boundary, where a wave doubles the cell, the lowest mode at each point is 184 cm⁻¹ at M, 188 cm⁻¹ at X and 191 cm⁻¹ at R. The softest has 79% of its kinetic energy on Ti and 21% on Al. Ti moves furthest.", "The spectrum has no gap wider than 6 cm⁻¹.", "The mean frequency is 260 cm⁻¹. By element it is 222 for Ti and 272 for Al. At 298 K the root-mean-square displacement along one axis is 0.067 Å for Ti and 0.073 Å for Al.", "The zero-point energy is 48.3 meV per atom, and the vibrational free energy, with it, is 20 meV per atom at 298 K, −77 at 600 K and −263 at 1000 K. At 298 K the entropy is 21.9 and the heat capacity at constant volume 21.8 J/(K·mol of atoms), which is 87% of 3R. These leave out anharmonicity, thermal expansion and the electrons' part.", "For this check both codes moved the atoms by about 0.025 Å, and not the first run's 0.003, so our test by energy that the electrons kept their state is looser. VASP's energy at rest isn't tested, since the codes' energies can't be compared.", "VASP repeated the forces on our DFT code's structure."], "run_times": {"this_calculation": ["Our DFT code, r²SCAN single point, 10 runs: from 20 s (4 atoms, 3,456 k-points) to 1.7 min (16 atoms, 864 k-points) on 16 vCPUs (AMD EPYC), summing to 9.1 min.", "phonopy, phonon spectrum and thermal properties from given force constants (4 atoms): 1 s on 4 vCPUs (AMD EPYC)."]}}], "notes_on_the_results": {"notes": ["The zone's boundary is listed only where a wave doubles the cell. The softest mode there has 79% of its kinetic energy on Ti and 21% on Al. Ti moves furthest.", "The spectrum has no gap wider than 6 cm⁻¹.", "The remaining notes are on the crystal's structure and ground state.", "The crystal lies 33 meV per atom above another structure of this formula, in space group I4/mmm."]}, "run_times": {"this_property": ["Our DFT code, r²SCAN single point (4 atoms, 3,456 k-points): 8 s on 4 vCPUs (AMD EPYC).", "Our DFT code, r²SCAN single point, 10 runs: from 24 s (4 atoms, 3,456 k-points) to 87 s (16 atoms, 864 k-points) on 16 vCPUs (AMD EPYC), summing to 8.1 min.", "phonopy, phonon spectrum and thermal properties from given force constants (4 atoms): 2 s on 4 vCPUs (AMD EPYC).", "phonopy, phonon density of states from given force constants (4 atoms): 2 s on 4 vCPUs (Intel Xeon).", "phonopy, phonon dispersion from given force constants (4 atoms): 1 s on 4 vCPUs (Intel Xeon).", "Together these used 2.2 vCPU-hours."]}}